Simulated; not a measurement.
{"material": "amorphous Al₀.₈La₀.₂O₀.₉₁N₀.₃₉ on InP", "family": "amorphous insulators on silicon, germanium and other cubic channels", "design": {"channel": "InP", "host": "Al", "guest": "La", "share": 0.2, "nitrogen": 0.3}, "what": "one periodic stack of amorphous Al₀.₈La₀.₂O₀.₉₁N₀.₃₉ and InP(001), with two interfaces", "formula": "Al59In48La15N32O75P40", "method": "A stack is periodic, with two abrupt interfaces on InP(001), and has no native oxide, interlayer, hydrogen or fixed charge. Both of the channel's faces end in In. The insulator has just enough extra anions to take the electrons of the faces' cut bonds. The insulator was melted and quenched between the faces by the learned potential PET-MAD, with every mass set to 25 u, under restraints that keep the channel whole, its back bonds free of anions, the anions apart and the film unpolarised. Then r²SCAN relaxed it for up to about eight steps at one k-point, with the channel's inner planes held, and lined up the two sides by the potentials at their atoms. The insulator's edges are medians over 6 cells of the glass alone, which PET-MAD quenched and r²SCAN relaxed. They are from PBE0 with 1/ε∞ of exact exchange, in one snapshot of PET-MAD's zero-point and 300 K vibrations. The channel's edges are HSE06's at r²SCAN's lattice, with the valence edge raised as spin–orbit coupling raises r²SCAN's. The code is our DFT code, but for the channel's lattice and spin–orbit shift and the glass's ε∞, which are VASP's.", "check_against_measurements": {"summary": "This method failed its check, against internal photoemission from one group on 12 channels and photoemission from seven groups on silicon. Between channels, a change in the insulator's conduction edge over the channel's valence edge was 0.68 eV off (root mean square), where 0.5 was allowed and predicting no change gives 0.70. A change of insulator was 0.69 eV off for electrons, against 0.64, and 0.87 for holes, against 0.92. Without silica, both were about twice as far off as predicting no change. Against internal photoemission, the conduction edges of insulators other than silica lay 0.5 eV too low on silicon, on average, and 0.5 eV too high on germanium. Barriers for holes were 0.7 eV too high on average, and Al₂O₃'s and HfO₂'s on silicon 0.9 to 2.3 eV too high. Nine of the alloy channels weren't compared, SiGe among them. The channel's gap, which the barrier for electrons subtracts, is unchecked, as are the density, the permittivity and the bonds.", "properties": {}}, "caveats": ["The potential feels no long-range field, and it sets where the ions near the interface end up, and so the interface's dipole. Melting eight pairs again in r²SCAN moved their mean barriers by up to 0.7 eV, and the standard errors leave that out.", "A stack has a gap if r²SCAN gives it over 0.3 eV at its one k-point. The others are averaged in, and the mean is unsound if they are the majority.", "By our own rule, a cell is partly crystallised if its cations' strongest Bragg peak is over half a perfect crystal's. Glassy ones have 0.15 to 0.4 of it, and some lie between.", "The hybrid's gaps of these glasses can miss those of real films by about 2 eV either way. Silica's is 9.9 eV against a measured 8.9 (Afanas'ev and Stesmans, 2000)."], "against_photoemission": "This very pair wasn't compared. In the check's Al₂O₃ on InP, the insulator's conduction edge over the channel's valence edge is within 0.1 eV of one group's measured value, and the barrier for holes is 1.08 eV above what follows from that group's gap of the insulator. Nitrogen moves the valence edge, and this design may miss by another amount.", "this_stack": {"electron_barrier_ev": 2.213, "hole_barrier_ev": 1.439, "r2scan_gap_at_one_k_point_ev": 1.246}, "mean_of_all_stacks": {"electron_barrier_ev": 2.429, "hole_barrier_ev": 1.226, "percent_with_a_gap": 90.0}, "partly_crystallised": false, "strongest_bragg_peak_of_the_cations": 0.159, "mean_atom_of_the_channel_faces": {"bonds_to_insulator_anions": 2.25, "bonds_to_insulator_cations": 0.5, "bonds_along_the_face": 0.0, "share_with_under_four_bonds": 0.062}, "largest_force_left_ev_angstrom": 0.123, "quench_ps": 14.1, "structure_from_learned_potential": {"lattice_angstrom": [[11.81, 0.0, 0.0], [0.0, 11.81, 0.0], [0.0, 0.0, 33.974]], "sites_fractional": [["In", 0.0261, 0.0022, 0.4282], ["In", 0.2564, 0.2571, 0.4251], ["In", 0.0021, 0.502, 0.4241], ["In", 0.2324, 0.7295, 0.436], ["In", 0.5329, 0.0448, 0.4436], ["In", 0.7838, 0.2517, 0.4384], ["In", 0.4782, 0.4509, 0.4448], ["In", 0.7983, 0.8111, 0.4334], ["P", 0.127, 0.3762, 0.3829], ["P", 0.3904, 0.1252, 0.3919], ["P", 0.1436, 0.8696, 0.3881], ["P", 0.3892, 0.6206, 0.3991], ["P", 0.6278, 0.3653, 0.3958], ["P", 0.8828, 0.1221, 0.389], ["P", 0.6282, 0.8938, 0.3966], ["P", 0.8753, 0.6416, 0.3895], ["In", 0.9982, 0.2482, 0.3448], ["In", 0.2607, 0.0051, 0.3469], ["In", 0.0053, 0.7542, 0.3456], ["In", 0.2614, 0.511, 0.3478], ["In", 0.5064, 0.2551, 0.3472], ["In", 0.75, 0.0033, 0.3472], ["In", 0.5048, 0.7544, 0.3518], ["In", 0.7474, 0.5014, 0.3499], ["P", 0.125, 0.125, 0.3042], ["P", 0.375, 0.375, 0.3042], ["P", 0.125, 0.625, 0.3042], ["P", 0.375, 0.875, 0.3042], ["P", 0.625, 0.125, 0.3042], ["P", 0.875, 0.375, 0.3042], ["P", 0.625, 0.625, 0.3042], ["P", 0.875, 0.875, 0.3042], ["In", 0.0, 0.0, 0.2607], ["In", 0.25, 0.25, 0.2607], ["In", 0.0, 0.5, 0.2607], ["In", 0.25, 0.75, 0.2607], ["In", 0.5, 0.0, 0.2607], ["In", 0.75, 0.25, 0.2607], ["In", 0.5, 0.5, 0.2607], ["In", 0.75, 0.75, 0.2607], ["P", 0.125, 0.375, 0.2173], ["P", 0.375, 0.125, 0.2173], ["P", 0.125, 0.875, 0.2173], ["P", 0.375, 0.625, 0.2173], ["P", 0.625, 0.375, 0.2173], ["P", 0.875, 0.125, 0.2173], ["P", 0.625, 0.875, 0.2173], ["P", 0.875, 0.625, 0.2173], ["In", 0.0, 0.25, 0.1738], ["In", 0.25, 0.0, 0.1738], ["In", 0.0, 0.75, 0.1738], ["In", 0.25, 0.5, 0.1738], ["In", 0.5, 0.25, 0.1738], ["In", 0.75, 0.0, 0.1738], ["In", 0.5, 0.75, 0.1738], ["In", 0.75, 0.5, 0.1738], ["P", 0.125, 0.125, 0.1304], ["P", 0.375, 0.375, 0.1304], ["P", 0.125, 0.625, 0.1304], ["P", 0.375, 0.875, 0.1304], ["P", 0.625, 0.125, 0.1304], ["P", 0.875, 0.375, 0.1304], ["P", 0.625, 0.625, 0.1304], ["P", 0.875, 0.875, 0.1304], ["In", 0.0012, 0.9994, 0.0855], ["In", 0.2499, 0.2533, 0.0869], ["In", 0.9988, 0.5034, 0.0896], ["In", 0.2356, 0.7644, 0.0884], ["In", 0.4987, 0.0038, 0.0835], ["In", 0.7414, 0.2522, 0.087], ["In", 0.502, 0.5021, 0.0873], ["In", 0.742, 0.7533, 0.0862], ["P", 0.1338, 0.3948, 0.0484], ["P", 0.3821, 0.1438, 0.041], ["P", 0.1233, 0.8816, 0.0365], ["P", 0.3752, 0.645, 0.052], ["P", 0.6299, 0.3821, 0.0409], ["P", 0.8618, 0.1201, 0.0425], ["P", 0.613, 0.8656, 0.0355], ["P", 0.8783, 0.6295, 0.0468], ["In", 0.9944, 0.2718, 0.0148], ["In", 0.2418, 0.0402, 0.9976], ["In", 0.002, 0.7297, 0.9967], ["In", 0.2536, 0.5447, 0.0031], ["In", 0.4769, 0.3005, 0.9945], ["In", 0.7899, 0.9458, 0.0037], ["In", 0.429, 0.7724, 0.994], ["In", 0.7812, 0.4901, 0.0009], ["O", 0.0909, 0.1513, 0.9875], ["Al", 0.2918, 0.9298, 0.9236], ["Al", 0.2235, 0.8974, 0.7621], ["N", 0.6839, 0.8959, 0.5122], ["N", 0.1203, 0.4423, 0.7449], ["O", 0.8443, 0.0739, 0.8549], ["Al", 0.5302, 0.9182, 0.5195], ["O", 0.8335, 0.4319, 0.4504], ["Al", 0.677, 0.4296, 0.832], ["Al", 0.0713, 0.7553, 0.6144], ["La", 0.3186, 0.7136, 0.5409], ["O", 0.4988, 0.1886, 0.8811], ["N", 0.4751, 0.7118, 0.7787], ["Al", 0.0552, 0.3401, 0.7814], ["N", 0.3456, 0.8456, 0.7303], ["N", 0.4675, 0.0675, 0.7119], ["O", 0.8825, 0.9971, 0.7744], ["N", 0.2215, 0.0657, 0.9329], ["O", 0.4967, 0.4647, 0.654], ["O", 0.5768, 0.1655, 0.7855], ["Al", 0.2938, 0.3501, 0.9351], ["O", 0.1383, 0.585, 0.4544], ["O", 0.8979, 0.8864, 0.5558], ["N", 0.6145, 0.9363, 0.7457], ["Al", 0.9739, 0.3138, 0.6466], ["N", 0.1363, 0.2363, 0.8083], ["Al", 0.2849, 0.1418, 0.6303], ["N", 0.3689, 0.6478, 0.6306], ["La", 0.5745, 0.5129, 0.722], ["N", 0.2613, 0.2334, 0.726], ["O", 0.8937, 0.5554, 0.5038], ["Al", 0.5097, 0.1682, 0.6291], ["O", 0.3762, 0.2994, 0.8087], ["O", 0.6508, 0.7537, 0.9074], ["Al", 0.0574, 0.2397, 0.4832], ["O", 0.9958, 0.4635, 0.896], ["Al", 0.1539, 0.5385, 0.7889], ["O", 0.574, 0.4874, 0.5705], ["N", 0.0119, 0.3574, 0.5932], ["O", 0.1984, 0.7788, 0.4938], ["Al", 0.3529, 0.1406, 0.9017], ["O", 0.1428, 0.3428, 0.9422], ["N", 0.6016, 0.2834, 0.6155], ["O", 0.1932, 0.5859, 0.892], ["Al", 0.2524, 0.3078, 0.8353], ["O", 0.9304, 0.5812, 0.7473], ["N", 0.8681, 0.8346, 0.9609], ["Al", 0.9029, 0.395, 0.4983], ["O", 0.6763, 0.1393, 0.4719], ["Al", 0.7535, 0.7396, 0.9428], ["Al", 0.6221, 0.0115, 0.6934], ["N", 0.7624, 0.8538, 0.8186], ["Al", 0.2146, 0.6784, 0.9327], ["Al", 0.5028, 0.7285, 0.6504], ["Al", 0.1106, 0.9331, 0.6603], ["Al", 0.0845, 0.524, 0.8602], ["La", 0.9951, 0.7288, 0.7057], ["O", 0.9689, 0.662, 0.6321], ["O", 0.1247, 0.1482, 0.4496], ["O", 0.0054, 0.1546, 0.909], ["La", 0.8747, 0.6711, 0.8032], ["Al", 0.1226, 0.187, 0.938], ["O", 0.3372, 0.4057, 0.9814], ["O", 0.3908, 0.2336, 0.9416], ["N", 0.0752, 0.8258, 0.7647], ["Al", 0.5019, 0.0375, 0.7681], ["La", 0.7083, 0.8652, 0.5872], ["La", 0.5987, 0.751, 0.8385], ["N", 0.9049, 0.2358, 0.4878], ["O", 0.241, 0.4385, 0.6636], ["O", 0.7874, 0.3812, 0.5391], ["O", 0.1976, 0.2067, 0.5978], ["O", 0.9841, 0.1087, 0.5627], ["La", 0.347, 0.2413, 0.5342], ["Al", 0.1979, 0.4709, 0.4838], ["O", 0.3491, 0.0654, 0.7903], ["La", 0.0049, 0.7364, 0.5136], ["Al", 0.3655, 0.9569, 0.6911], ["N", 0.0046, 0.8776, 0.8497], ["La", 0.0187, 0.9509, 0.9113], ["O", 0.8068, 0.787, 0.7394], ["O", 0.9501, 0.4485, 0.6742], ["O", 0.5848, 0.4231, 0.8719], ["O", 0.7103, 0.3801, 0.6971], ["Al", 0.8694, 0.5628, 0.6475], ["Al", 0.4122, 0.9386, 0.6015], ["O", 0.3698, 0.9183, 0.9679], ["Al", 0.7101, 0.3617, 0.6454], ["O", 0.7057, 0.6776, 0.549], ["O", 0.727, 0.5728, 0.8279], ["O", 0.0794, 0.2552, 0.6806], ["O", 0.6279, 0.4813, 0.488], ["N", 0.4775, 0.0583, 0.5042], ["Al", 0.109, 0.8037, 0.8191], ["Al", 0.842, 0.9961, 0.6738], ["O", 0.1457, 0.2433, 0.5251], ["O", 0.7277, 0.8925, 0.6718], ["Al", 0.0112, 0.9649, 0.7475], ["O", 0.6996, 0.1104, 0.5597], ["N", 0.1472, 0.0419, 0.749], ["La", 0.7429, 0.2489, 0.7447], ["O", 0.6194, 0.7026, 0.6191], ["N", 0.2299, 0.0375, 0.6662], ["O", 0.4025, 0.0904, 0.5998], ["O", 0.3671, 0.3752, 0.5838], ["O", 0.7555, 0.0915, 0.7025], ["Al", 0.967, 0.4529, 0.7267], ["N", 0.4166, 0.6503, 0.8594], ["O", 0.0199, 0.4442, 0.8183], ["N", 0.4262, 0.8735, 0.6503], ["O", 0.9255, 0.3273, 0.7535], ["Al", 0.3546, 0.7134, 0.815], ["N", 0.8289, 0.2657, 0.6292], ["N", 0.3222, 0.3748, 0.4692], ["Al", 0.5077, 0.3279, 0.9018], ["Al", 0.3625, 0.5283, 0.6643], ["Al", 0.499, 0.4013, 0.6063], ["La", 0.8411, 0.0314, 0.5067], ["La", 0.5339, 0.5738, 0.9234], ["Al", 0.0738, 0.2239, 0.5703], ["O", 0.721, 0.6056, 0.9603], ["O", 0.3913, 0.2239, 0.6556], ["O", 0.9264, 0.4043, 0.9761], ["O", 0.1875, 0.8227, 0.92], ["O", 0.0597, 0.397, 0.4801], ["N", 0.982, 0.9567, 0.6928], ["O", 0.5126, 0.959, 0.8193], ["Al", 0.8832, 0.951, 0.8278], ["Al", 0.7303, 0.1509, 0.6103], ["O", 0.0498, 0.9099, 0.6129], ["O", 0.8014, 0.6443, 0.682], ["O", 0.7594, 0.2987, 0.8355], ["Al", 0.7193, 0.7581, 0.6963], ["O", 0.4932, 0.7712, 0.5063], ["Al", 0.7552, 0.902, 0.7672], ["O", 0.3772, 0.4288, 0.9], ["O", 0.3639, 0.9941, 0.8813], ["O", 0.293, 0.856, 0.5885], ["Al", 0.191, 0.3606, 0.7047], ["Al", 0.6347, 0.4028, 0.5323], ["N", 0.7719, 0.4902, 0.6147], ["Al", 0.4062, 0.2123, 0.7075], ["Al", 0.6459, 0.7455, 0.5072], ["Al", 0.9508, 0.9891, 0.5884], ["N", 0.2652, 0.849, 0.8161], ["O", 0.083, 0.6449, 0.8245], ["N", 0.9341, 0.8861, 0.4656], ["La", 0.9398, 0.2617, 0.8595], ["N", 0.1047, 0.6024, 0.9661], ["O", 0.6167, 0.0697, 0.6408], ["La", 0.6473, 0.1051, 0.8473], ["N", 0.3572, 0.6516, 0.9547], ["O", 0.2576, 0.2481, 0.8831], ["O", 0.2621, 0.6364, 0.7798], ["Al", 0.4985, 0.3004, 0.7822], ["O", 0.1195, 0.6928, 0.571], ["N", 0.157, 0.7825, 0.6605], ["Al", 0.5173, 0.8122, 0.7403], ["O", 0.8371, 0.0276, 0.6214], ["O", 0.2352, 0.5243, 0.53], ["O", 0.6101, 0.4012, 0.7856], ["N", 0.5698, 0.7187, 0.7002], ["Al", 0.365, 0.9635, 0.8301], ["O", 0.4911, 0.3134, 0.7306], ["Al", 0.6052, 0.1461, 0.5192], ["Al", 0.3207, 0.5375, 0.8694], ["Al", 0.2949, 0.7815, 0.6365], ["Al", 0.039, 0.4621, 0.946], ["Al", 0.67, 0.591, 0.5894], ["Al", 0.8528, 0.3757, 0.5868], ["Al", 0.2312, 0.1551, 0.7745], ["Al", 0.3536, 0.6838, 0.7418], ["O", 0.5215, 0.9044, 0.571], ["La", 0.1884, 0.4751, 0.5934], ["O", 0.5504, 0.2826, 0.5269], ["O", 0.3781, 0.5641, 0.7139], ["O", 0.7126, 0.6829, 0.466], ["O", 0.5663, 0.3768, 0.9469], ["Al", 0.1586, 0.1314, 0.7032], ["O", 0.2257, 0.4635, 0.8344], ["Al", 0.7619, 0.5475, 0.476]]}, "structure_after_r2scan": {"lattice_angstrom": [[11.81, 0.0, 0.0], [0.0, 11.81, 0.0], [0.0, 0.0, 33.974]], "sites_fractional": [["In", 0.0212, 0.9932, 0.4286], ["In", 0.2499, 0.2501, 0.4239], ["In", 0.9955, 0.4946, 0.4255], ["In", 0.2285, 0.7204, 0.4372], ["In", 0.5271, 0.0349, 0.443], ["In", 0.7785, 0.2405, 0.4391], ["In", 0.4723, 0.4407, 0.4443], ["In", 0.7902, 0.8021, 0.4346], ["P", 0.1211, 0.3731, 0.3828], ["P", 0.3872, 0.1202, 0.3915], ["P", 0.1426, 0.8635, 0.3889], ["P", 0.3863, 0.6145, 0.3998], ["P", 0.6244, 0.3582, 0.3962], ["P", 0.8807, 0.1159, 0.389], ["P", 0.6248, 0.8879, 0.3962], ["P", 0.8726, 0.6368, 0.39], ["In", 0.9941, 0.2439, 0.3448], ["In", 0.2565, 0.001, 0.3472], ["In", 0.0025, 0.7509, 0.3463], ["In", 0.2579, 0.5078, 0.3484], ["In", 0.5033, 0.2515, 0.3472], ["In", 0.7466, 0.9995, 0.3473], ["In", 0.5015, 0.7496, 0.3521], ["In", 0.7438, 0.4976, 0.3507], ["P", 0.125, 0.125, 0.3042], ["P", 0.375, 0.375, 0.3042], ["P", 0.125, 0.625, 0.3042], ["P", 0.375, 0.875, 0.3042], ["P", 0.625, 0.125, 0.3042], ["P", 0.875, 0.375, 0.3042], ["P", 0.625, 0.625, 0.3042], ["P", 0.875, 0.875, 0.3042], ["In", 0.0, 0.0, 0.2607], ["In", 0.25, 0.25, 0.2607], ["In", 0.0, 0.5, 0.2607], ["In", 0.25, 0.75, 0.2607], ["In", 0.5, 0.0, 0.2607], ["In", 0.75, 0.25, 0.2607], ["In", 0.5, 0.5, 0.2607], ["In", 0.75, 0.75, 0.2607], ["P", 0.125, 0.375, 0.2173], ["P", 0.375, 0.125, 0.2173], ["P", 0.125, 0.875, 0.2173], ["P", 0.375, 0.625, 0.2173], ["P", 0.625, 0.375, 0.2173], ["P", 0.875, 0.125, 0.2173], ["P", 0.625, 0.875, 0.2173], ["P", 0.875, 0.625, 0.2173], ["In", 0.0, 0.25, 0.1738], ["In", 0.25, 0.0, 0.1738], ["In", 0.0, 0.75, 0.1738], ["In", 0.25, 0.5, 0.1738], ["In", 0.5, 0.25, 0.1738], ["In", 0.75, 0.0, 0.1738], ["In", 0.5, 0.75, 0.1738], ["In", 0.75, 0.5, 0.1738], ["P", 0.125, 0.125, 0.1304], ["P", 0.375, 0.375, 0.1304], ["P", 0.125, 0.625, 0.1304], ["P", 0.375, 0.875, 0.1304], ["P", 0.625, 0.125, 0.1304], ["P", 0.875, 0.375, 0.1304], ["P", 0.625, 0.625, 0.1304], ["P", 0.875, 0.875, 0.1304], ["In", 0.0015, 0.9979, 0.085], ["In", 0.2519, 0.2502, 0.0866], ["In", 0.0001, 0.5013, 0.0896], ["In", 0.2356, 0.7643, 0.088], ["In", 0.4999, 0.0006, 0.0837], ["In", 0.7452, 0.2481, 0.0864], ["In", 0.5048, 0.4983, 0.087], ["In", 0.7416, 0.7524, 0.086], ["P", 0.1322, 0.3897, 0.0481], ["P", 0.3774, 0.1322, 0.0405], ["P", 0.1194, 0.8767, 0.0354], ["P", 0.3736, 0.64, 0.0526], ["P", 0.6278, 0.3742, 0.0405], ["P", 0.8637, 0.1155, 0.0408], ["P", 0.6091, 0.8602, 0.0356], ["P", 0.8756, 0.6247, 0.0472], ["In", 0.9976, 0.2646, 0.0118], ["In", 0.2351, 0.0346, 0.9945], ["In", 0.9969, 0.7223, 0.9962], ["In", 0.2472, 0.5402, 0.0043], ["In", 0.4737, 0.2827, 0.9947], ["In", 0.7876, 0.9376, 0.0034], ["In", 0.4207, 0.7652, 0.9939], ["In", 0.7806, 0.4823, 0.0021], ["O", 0.0984, 0.1539, 0.9828], ["Al", 0.2837, 0.9117, 0.9222], ["Al", 0.2082, 0.8751, 0.7616], ["N", 0.6713, 0.8806, 0.5107], ["N", 0.1082, 0.4216, 0.7442], ["O", 0.823, 0.0562, 0.855], ["Al", 0.5175, 0.9022, 0.5179], ["O", 0.8275, 0.4211, 0.4507], ["Al", 0.6642, 0.4139, 0.8306], ["Al", 0.0575, 0.7348, 0.6145], ["La", 0.3105, 0.6977, 0.5422], ["O", 0.4836, 0.175, 0.8844], ["N", 0.4591, 0.6894, 0.7784], ["Al", 0.0439, 0.3199, 0.7808], ["N", 0.331, 0.8247, 0.73], ["N", 0.454, 0.0473, 0.7117], ["O", 0.8673, 0.9771, 0.7746], ["N", 0.207, 0.0427, 0.9305], ["O", 0.4814, 0.4447, 0.6536], ["O", 0.5634, 0.1447, 0.7858], ["Al", 0.2903, 0.3452, 0.9412], ["O", 0.1351, 0.5742, 0.4546], ["O", 0.8826, 0.8692, 0.5561], ["N", 0.5992, 0.9147, 0.7452], ["Al", 0.9611, 0.2942, 0.6464], ["N", 0.1245, 0.2167, 0.8075], ["Al", 0.2712, 0.1228, 0.6302], ["N", 0.356, 0.6293, 0.6293], ["La", 0.5557, 0.491, 0.7222], ["N", 0.2454, 0.2114, 0.7259], ["O", 0.8878, 0.5425, 0.5042], ["Al", 0.4958, 0.148, 0.6294], ["O", 0.3689, 0.2828, 0.8131], ["O", 0.6366, 0.7357, 0.9084], ["Al", 0.0511, 0.2289, 0.4833], ["O", 0.9832, 0.45, 0.8955], ["Al", 0.1349, 0.5191, 0.7886], ["O", 0.5619, 0.4683, 0.5705], ["N", 0.9981, 0.3382, 0.5927], ["O", 0.1916, 0.7672, 0.4946], ["Al", 0.3394, 0.1244, 0.9031], ["O", 0.1405, 0.3416, 0.9414], ["N", 0.5902, 0.2619, 0.616], ["O", 0.1833, 0.566, 0.8931], ["Al", 0.2382, 0.2864, 0.836], ["O", 0.9236, 0.5625, 0.7477], ["N", 0.8586, 0.822, 0.9605], ["Al", 0.8964, 0.3826, 0.4987], ["O", 0.6691, 0.1261, 0.4717], ["Al", 0.7425, 0.7266, 0.9432], ["Al", 0.6072, 0.9904, 0.6933], ["N", 0.7464, 0.835, 0.8191], ["Al", 0.2065, 0.6642, 0.9319], ["Al", 0.4902, 0.7084, 0.6503], ["Al", 0.0968, 0.9123, 0.6604], ["Al", 0.0753, 0.5063, 0.8603], ["La", 0.9808, 0.7102, 0.7055], ["O", 0.9533, 0.6434, 0.6317], ["O", 0.1203, 0.1407, 0.4493], ["O", 0.9974, 0.1466, 0.9075], ["La", 0.8658, 0.6576, 0.8032], ["Al", 0.1263, 0.1806, 0.9309], ["O", 0.3438, 0.4044, 0.9844], ["O", 0.3594, 0.213, 0.9464], ["N", 0.0598, 0.8045, 0.765], ["Al", 0.488, 0.0169, 0.7678], ["La", 0.6932, 0.8503, 0.5868], ["La", 0.585, 0.7229, 0.8378], ["N", 0.8989, 0.2236, 0.4881], ["O", 0.2271, 0.4184, 0.6628], ["O", 0.7773, 0.3675, 0.5385], ["O", 0.1824, 0.1909, 0.5991], ["O", 0.9747, 0.0876, 0.5629], ["La", 0.3397, 0.2208, 0.5318], ["Al", 0.1931, 0.4594, 0.4837], ["O", 0.3359, 0.0481, 0.79], ["La", 0.9988, 0.7226, 0.5137], ["Al", 0.3515, 0.9366, 0.6911], ["N", 0.9897, 0.8619, 0.8494], ["La", 0.0115, 0.9396, 0.9103], ["O", 0.7914, 0.7671, 0.7398], ["O", 0.9365, 0.4291, 0.6741], ["O", 0.5736, 0.4163, 0.8709], ["O", 0.6953, 0.36, 0.6973], ["Al", 0.8557, 0.5429, 0.6477], ["Al", 0.3992, 0.9198, 0.6014], ["O", 0.3646, 0.9078, 0.966], ["Al", 0.6984, 0.3417, 0.6457], ["O", 0.6898, 0.6593, 0.5481], ["O", 0.7162, 0.5548, 0.8249], ["O", 0.0648, 0.2341, 0.6804], ["O", 0.6199, 0.4691, 0.4879], ["N", 0.4678, 0.0445, 0.5033], ["Al", 0.0955, 0.7866, 0.8198], ["Al", 0.8276, 0.9762, 0.6739], ["O", 0.1365, 0.2289, 0.5259], ["O", 0.7147, 0.8714, 0.6716], ["Al", 0.9959, 0.9439, 0.7478], ["O", 0.6881, 0.0924, 0.5596], ["N", 0.1332, 0.0191, 0.7485], ["La", 0.73, 0.229, 0.7453], ["O", 0.6072, 0.6852, 0.6187], ["N", 0.2164, 0.0166, 0.6659], ["O", 0.3886, 0.071, 0.5998], ["O", 0.3594, 0.3487, 0.5828], ["O", 0.7399, 0.0716, 0.7024], ["Al", 0.9555, 0.4336, 0.7265], ["N", 0.402, 0.6317, 0.8595], ["O", 0.0113, 0.4279, 0.817], ["N", 0.4141, 0.8535, 0.6502], ["O", 0.9124, 0.3083, 0.7535], ["Al", 0.3388, 0.6933, 0.8152], ["N", 0.8167, 0.2467, 0.6288], ["N", 0.3169, 0.3635, 0.4686], ["Al", 0.4994, 0.3177, 0.8991], ["Al", 0.3478, 0.51, 0.6632], ["Al", 0.4887, 0.38, 0.6062], ["La", 0.8322, 0.017, 0.507], ["La", 0.5216, 0.5595, 0.9267], ["Al", 0.0611, 0.2048, 0.5704], ["O", 0.7111, 0.5932, 0.9616], ["O", 0.3778, 0.2035, 0.6559], ["O", 0.9228, 0.3972, 0.9759], ["O", 0.179, 0.8061, 0.9182], ["O", 0.0548, 0.3856, 0.4804], ["N", 0.9683, 0.9368, 0.6928], ["O", 0.4984, 0.9387, 0.8184], ["Al", 0.866, 0.9333, 0.8284], ["Al", 0.7155, 0.1335, 0.6106], ["O", 0.0349, 0.889, 0.6132], ["O", 0.7891, 0.6243, 0.6826], ["O", 0.7442, 0.2842, 0.8351], ["Al", 0.7052, 0.7372, 0.6965], ["O", 0.481, 0.7554, 0.5044], ["Al", 0.7392, 0.8819, 0.7676], ["O", 0.3665, 0.4087, 0.9009], ["O", 0.3566, 0.9784, 0.8807], ["O", 0.2786, 0.8392, 0.589], ["Al", 0.1778, 0.3397, 0.7042], ["Al", 0.6248, 0.3884, 0.5316], ["N", 0.7577, 0.4709, 0.6148], ["Al", 0.3906, 0.1913, 0.7077], ["Al", 0.6336, 0.7294, 0.5062], ["Al", 0.9369, 0.9698, 0.589], ["N", 0.2511, 0.831, 0.8157], ["O", 0.0703, 0.6282, 0.8258], ["N", 0.9281, 0.8771, 0.4657], ["La", 0.9221, 0.2516, 0.8597], ["N", 0.0968, 0.5941, 0.9661], ["O", 0.6023, 0.0478, 0.6404], ["La", 0.6272, 0.0792, 0.8488], ["N", 0.3484, 0.6417, 0.955], ["O", 0.2339, 0.2212, 0.8833], ["O", 0.2454, 0.6158, 0.7797], ["Al", 0.4842, 0.2792, 0.7831], ["O", 0.106, 0.6753, 0.5707], ["N", 0.1439, 0.7618, 0.6602], ["Al", 0.5021, 0.7902, 0.7402], ["O", 0.8232, 0.0089, 0.6216], ["O", 0.2299, 0.5101, 0.5301], ["O", 0.5953, 0.3813, 0.7851], ["N", 0.5558, 0.6969, 0.7002], ["Al", 0.3511, 0.946, 0.8296], ["O", 0.4729, 0.2926, 0.7317], ["Al", 0.5965, 0.1302, 0.5189], ["Al", 0.3089, 0.5164, 0.8695], ["Al", 0.2818, 0.7622, 0.6364], ["Al", 0.0333, 0.4547, 0.945], ["Al", 0.6571, 0.5731, 0.5892], ["Al", 0.8398, 0.3575, 0.5866], ["Al", 0.2148, 0.132, 0.774], ["Al", 0.3372, 0.6633, 0.7419], ["O", 0.5049, 0.8855, 0.5693], ["La", 0.1789, 0.4454, 0.5922], ["O", 0.5428, 0.2673, 0.5255], ["O", 0.3602, 0.5459, 0.7128], ["O", 0.7061, 0.6695, 0.4655], ["O", 0.5554, 0.3523, 0.9454], ["Al", 0.1432, 0.1097, 0.7028], ["O", 0.2126, 0.4426, 0.8355], ["Al", 0.7548, 0.5348, 0.4768]]}, "definitions": "The barrier for holes is the channel's valence edge less the insulator's, and that for electrons is the insulator's conduction edge less the channel's. By our own rule, the glass's valence edge passes over one filled level for every 20 anions, which in oxides usually puts it 0.2 to 0.7 eV under the highest, and with nitrogen can put it further. Its conduction edge passes over up to as many empty levels that are spread over fewer than ten atoms.", "run_times": ["r²SCAN and HSE06 on the channel's crystal in our DFT code (8 atoms): 28 s on 16 vCPUs (AMD EPYC).", "melt, quench and vibrations of the glass with PET-MAD, 6 runs (115 atoms): 1,833 to 2,928 s each on 4 vCPUs (AMD EPYC, Intel Xeon).", "r²SCAN relaxation of the glass in our DFT code, 6 runs (115 atoms): 141 to 360 s each on 16 vCPUs (AMD EPYC).", "levels of the glass in our DFT code, once with HSE06 and twice with dielectric-dependent PBE0, 6 runs (115 atoms): 188 to 336 s each on 16 vCPUs (AMD EPYC, Intel Xeon).", "melt and quench of the insulator on the channel with PET-MAD, 10 runs (269 atoms): 971 to 1,706 s each on 16 vCPUs (AMD EPYC).", "r²SCAN relaxation of the stack in our DFT code, 10 runs (269 atoms): 377 to 1,032 s each on 16 vCPUs (AMD EPYC, Intel Xeon)."]}